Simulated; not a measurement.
{"formula": "Sr5Bi3F", "space_group": "I4/mcm", "property": "phonon spectrum", "method": {"name": "harmonic phonons by finite displacements in r²SCAN+rVV10", "program": "The DFT code for the forces and phonopy 4.13 for the interpolation, with our own scripts for the force constants and sums", "known_error": "In our tests of r²SCAN on insulators without moments, the highest optical frequency at Γ, without any longitudinal shift, was typically 1.3% from the measured one (91 crystals) and the entropy at 298 K 1.2% (62), with nine in ten within about 6 and 4%, but one soft polar mode was 30% too low."}, "notes": ["The force constants are from frozen waves at 4 distinct wavevectors, on a superlattice that is at least 18 Å across.", "The LO–TO splitting is from Born charges and ε∞ found by perturbation theory with r²SCAN.", "The optical frequencies at Γ are without the shift of the longitudinal modes.", "The sums over the modes are given whether or not the crystal survives to each temperature, and leave out anharmonicity and thermal expansion.", "An instability between the calculated wavevectors could be missed, as could a weak one to a uniform strain.", "The Debye temperature is that of a Debye spectrum with the same mean frequency, and can lie far from the usual one, which rests on the sound waves.", "The dispersion's lines are in the reciprocal axes of the conventional cell, and run from Γ up to the wave that doubles the primitive cell. A point with * is interpolated, which is least sure for the lowest branches, and can make a real mode imaginary. At ζ = 0 the longitudinal modes have their shift for that direction.", "Wavevectors q are in the reciprocal axes of the conventional cell.", "The vibrations are calculated without spin–orbit coupling, which can shift them with such heavy atoms.", "The remaining notes are on the crystal's structure and ground state.", "Without spin–orbit coupling, the gap in r²SCAN+rVV10 of a compound of Pb, Bi or Po can be far wider than the real one, as it is in PbTe and Bi₂Te₃.", "With spin–orbit coupling a gap in r²SCAN+rVV10 is usually too narrow, so it needn't be nearer the real one than the gap without."], "structure": {"cell": {"a": 9.078, "c": 14.72}, "sites": [["Sr", "4c", 0, 0, 0], ["Sr", "16l", 0.1485, 0.6485, 0.1421], ["Bi", "4a", 0, 0, 0.25], ["Bi", "8h", 0.3449, 0.8449, 0], ["F", "4b", 0, 0.5, 0.25]], "relaxed_in": "r²SCAN+rVV10", "starting_structure": "a guess, made by putting other elements into another crystal's structure, and relaxing or resizing it with learned potentials"}, "values": {"has_imaginary_modes": false, "highest_frequency_cm-1": 283, "optical_frequencies_at_gamma_cm-1": [36, 36, 48, 48, 51, 51, 51, 56, 59, 60, 61, 61, 61, 64, 66, 70, 78, 78, 80, 80, 81, 82, 83, 86, 89, 89, 90, 90, 93, 94, 106, 106, 120, 120, 122, 125, 125, 125, 128, 129, 140, 145, 145, 173, 176, 231, 231, 232, 232, 265, 267], "highest_longitudinal_frequency_at_gamma_cm-1": 281, "frequencies_at_zone_boundary_cm-1": {"q = (0, 0, 1)": [29, 36, 36, 44, 44, 49, 49, 54, 56, 58, 58, 61, 62, 64, 66, 66, 70, 70, 74, 74, 74, 76, 76, 76, 78, 78, 82, 83, 94, 96, 97, 97, 101, 111, 111, 111, 113, 120, 120, 123, 128, 128, 134, 136, 136, 136, 170, 182, 232, 232, 235, 235, 268, 283], "q = (1/2, 0, 1/2)": [30, 30, 41, 41, 46, 46, 51, 51, 55, 55, 58, 58, 61, 61, 64, 64, 68, 68, 70, 70, 74, 74, 76, 76, 80, 80, 87, 87, 89, 89, 102, 102, 104, 104, 112, 112, 116, 116, 126, 126, 131, 131, 135, 135, 140, 140, 175, 175, 233, 233, 237, 237, 270, 270], "q = (1/2, 1/2, 0)": [30, 39, 39, 40, 45, 46, 52, 52, 55, 55, 57, 59, 59, 61, 64, 65, 65, 66, 67, 68, 70, 73, 74, 77, 79, 86, 88, 88, 90, 92, 96, 103, 108, 109, 110, 110, 121, 122, 125, 125, 125, 130, 131, 131, 136, 146, 170, 181, 234, 234, 234, 243, 266, 273]}, "dispersion_cm-1": {"(ζ, 0, 0)": {"ζ = 0": [0, 0, 0, 36, 36, 48, 51, 51, 51, 54, 55, 59, 60, 61, 61, 61, 65, 66, 70, 78, 78, 80, 81, 81, 82, 83, 86, 89, 89, 90, 93, 94, 100, 106, 116, 120, 120, 122, 125, 125, 128, 129, 130, 140, 145, 145, 173, 176, 231, 231, 232, 243, 265, 267], "ζ = 1/2*": [30, 33, 37, 45, 46, 49, 50, 51, 52, 53, 56, 58, 59, 62, 62, 64, 68, 68, 70, 71, 73, 74, 76, 77, 77, 78, 84, 91, 93, 96, 99, 99, 102, 107, 109, 110, 119, 120, 123, 127, 128, 129, 130, 138, 139, 143, 170, 178, 232, 234, 235, 240, 266, 273], "ζ = 1": [29, 36, 36, 44, 44, 49, 49, 54, 56, 58, 58, 61, 62, 64, 66, 66, 70, 70, 74, 74, 74, 76, 76, 76, 78, 78, 82, 83, 94, 96, 97, 97, 101, 111, 111, 111, 113, 120, 120, 123, 128, 128, 134, 136, 136, 136, 170, 182, 232, 232, 235, 235, 268, 283]}, "(ζ, ζ, 0)": {"ζ = 0": [0, 0, 0, 36, 36, 48, 51, 51, 51, 54, 55, 59, 60, 61, 61, 61, 65, 66, 70, 78, 78, 80, 81, 81, 82, 83, 86, 89, 89, 90, 93, 94, 100, 106, 116, 120, 120, 122, 125, 125, 128, 129, 130, 140, 145, 145, 173, 176, 231, 231, 232, 243, 265, 267], "ζ = 1/4*": [25, 25, 32, 38, 39, 48, 48, 53, 54, 57, 58, 60, 61, 61, 61, 61, 65, 67, 70, 71, 73, 74, 76, 76, 78, 86, 87, 89, 89, 91, 93, 104, 105, 109, 114, 115, 120, 121, 123, 124, 125, 129, 129, 140, 142, 146, 171, 178, 232, 233, 233, 243, 266, 270], "ζ = 1/2": [30, 39, 39, 40, 45, 46, 52, 52, 55, 55, 57, 59, 59, 61, 64, 65, 65, 66, 67, 68, 70, 73, 74, 77, 79, 86, 88, 88, 90, 92, 96, 103, 108, 109, 110, 110, 121, 122, 125, 125, 125, 130, 131, 131, 136, 146, 170, 181, 234, 234, 234, 243, 266, 273]}, "(0, 0, ζ)": {"ζ = 0": [0, 0, 0, 36, 36, 48, 48, 51, 51, 51, 55, 59, 61, 61, 61, 61, 65, 66, 70, 78, 78, 80, 80, 82, 83, 85, 86, 89, 89, 90, 90, 94, 106, 106, 115, 120, 120, 122, 125, 125, 125, 129, 130, 140, 145, 145, 173, 176, 231, 231, 232, 232, 267, 281], "ζ = 1/2*": [22, 22, 33, 38, 45, 45, 47, 47, 54, 54, 57, 61, 61, 61, 61, 64, 70, 71, 71, 74, 76, 79, 79, 79, 80, 84, 84, 84, 88, 92, 94, 94, 108, 108, 115, 115, 119, 119, 119, 124, 129, 129, 134, 137, 140, 140, 174, 178, 232, 232, 234, 234, 268, 282], "ζ = 1": [29, 36, 36, 44, 44, 49, 49, 54, 56, 58, 58, 61, 62, 64, 66, 66, 70, 70, 74, 74, 74, 76, 76, 76, 78, 78, 82, 83, 94, 96, 97, 97, 101, 111, 111, 111, 113, 120, 120, 123, 128, 128, 134, 136, 136, 136, 170, 182, 232, 232, 235, 235, 268, 283]}}, "density_of_states": {"bin_width_cm-1": 20, "percent_of_modes": [0, 5, 17, 23, 12, 11, 14, 2, 3, 0, 0, 7, 1, 4, 0]}, "mean_frequency_cm-1": 105, "mean_frequency_by_element_cm-1": {"Sr": 101, "Bi": 68, "F": 234}, "debye_temperature_of_the_mean_frequency_K": 201, "widest_gap_cm-1": 49, "branch_groups": [{"branches": 46, "range_cm-1": [0, 146], "kinetic_energy_percent": {"Sr": 60, "Bi": 39}}, {"branches": 2, "range_cm-1": [170, 182], "kinetic_energy_percent": {"Sr": 96}}, {"branches": 4, "range_cm-1": [231, 243], "kinetic_energy_percent": {"F": 89, "Sr": 10}}, {"branches": 2, "range_cm-1": [265, 283], "kinetic_energy_percent": {"F": 93}}], "zero_point_energy_meV_per_atom": 19.5, "vibrational_free_energy_meV_per_atom": {"50 K": 18, "100 K": 10, "200 K": -21, "298 K": -63, "600 K": -237, "1000 K": -528}, "vibrational_entropy_J_per_K_mol_atoms": {"50 K": 9.2, "100 K": 21.2, "200 K": 36.5, "298 K": 46.1, "600 K": 63.3, "1000 K": 76.0}, "isochoric_heat_capacity_J_per_K_mol_atoms": {"50 K": 13.8, "100 K": 20.3, "200 K": 23.5, "298 K": 24.3, "600 K": 24.8, "1000 K": 24.9}, "isochoric_specific_heat_at_298_K_J_per_g_K": 0.201, "mean_on_site_force_constant_N_per_m": {"Sr": 61, "Bi": 65, "F": 64}, "rms_displacement_along_one_axis_at_298_K_Å": {"Sr": 0.123, "Bi": 0.11, "F": 0.114}, "rms_displacement_along_one_axis_at_0_K_Å": {"Sr": 0.048, "Bi": 0.037, "F": 0.065}, "rms_displacement_by_axis_at_298_K_Å": {"Sr": {"c": 0.123, "perpendicular to c": 0.123}, "Bi": {"c": 0.114, "perpendicular to c": 0.108}, "F": {"c": 0.102, "perpendicular to c": 0.119}}}, "ground_state": {"method": "r²SCAN+rVV10", "program": "dft", "energy_above_hull_meV_per_atom": 0, "magnetic_order": "none"}, "notes_on_the_results": {"notes": ["The zone's boundary is listed only where a wave doubles the cell. The softest mode there has 82% of its kinetic energy on Sr and 18% on Bi. Sr moves furthest."]}, "run_times": {"this_property": ["r²SCAN+rVV10 single point, 42 runs: from 15 s (18 atoms, 128 k-points) to 3.3 min (36 atoms, 64 k-points) on 16 vCPUs, summing to 83 min.", "r²SCAN DFPT permittivity and Born charges with their ground state (18 atoms, 75 k-points, further k-points of its own for the field's response): 3.0 min on 16 vCPUs (Intel Xeon).", "phonopy, phonon spectrum and thermal properties from given force constants (18 atoms): 3 s on 4 vCPUs (AMD EPYC).", "phonopy, phonon density of states from given force constants (18 atoms): 2 s on 4 vCPUs (AMD EPYC).", "phonopy, phonon dispersion from given force constants (18 atoms): 2 s on 4 vCPUs (AMD EPYC).", "Together these used 23 vCPU-hours."]}}